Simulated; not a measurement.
{"formula": "MgZnMn4S8", "space_group": "I-4m2", "property": "plasma frequency and Fermi velocity", "method": {"name": "r²SCAN", "program": "The DFT code and BoltzTraP2 26.3.1", "known_error": "In our tests on 28 metals, its plasma frequencies missed the measured ones by 13% in the median and were mostly too high, most of all in the magnets Fe and FeSn, at 1.7 and 2.6 times the measured."}, "notes": ["BoltzTraP2 interpolated the bands from 1000 irreducible k-points. The sums over the Fermi surface are at 300 K, without spin–orbit coupling. The plasma frequency is Drude's, unscreened. All electrons are taken to have one mean free path λ, which isn't calculated. Correlations that make electrons heavier are left out.", "These are the figures of the magnetic order that is given, and can change much with that order.", "The remaining notes are on the crystal's structure and ground state.", "Without a U, r²SCAN can turn an insulating sulfide or selenide with moments into a metal, as r²SCAN did GaV₄S₈ in our tests, though most such metals had no gap in HSE06 either.", "r²SCAN can give a metal moments that are too large, or that the real one lacks, and can choose the wrong order."], "caution": "The crystal's structure or ground state is in some doubt; see the notes after the results.", "values": {"plasma_frequency_eV": 1.76, "rms_fermi_velocity_1e5_m_per_s": 2.84, "resistivity_times_mean_free_path_1e-16_ohm_m2": 48.4, "lowest_plasma_frequency_eV": 1.7, "highest_plasma_frequency_eV": 1.8, "resistivity_times_mean_free_path_along_best_axis_1e-16_ohm_m2": 44.7, "resistivity_times_mean_free_path_along_worst_axis_1e-16_ohm_m2": 58.0}, "structure": {"cell": {"a": 7.39, "c": 9.632}, "sites": [["Mg", "2a", 0, 0, 0], ["Zn", "2c", 0, 0.5, 0.25], ["Mn", "8i", 0.2504, 0, 0.3752], ["S", "8i", 0.2302, 0, 0.6204], ["S", "8i", 0.2759, 0, 0.1325]], "relaxed_in": "r²SCAN", "starting_structure": "a calculated one from the Materials Project"}, "ground_state": {"method": "r²SCAN", "program": "dft", "energy_above_hull_meV_per_atom": 54, "magnetic_order": "antiferromagnetic", "kind_of_order_is_decided_in_this_method": false}, "notes_on_the_results": {"notes": ["The plasma frequency is 1.80 eV in the ab plane and 1.70 along c, with a root mean square of 1.76. On their own k-mesh, these sums have 0.28 states per eV and atom at the Fermi level.", "The resistivity times λ is 44.7 × 10⁻¹⁶ Ω m² in the ab plane and 58.0 along c, with a harmonic mean of 48.4.", "The remaining notes are on the crystal's structure and ground state.", "The crystal's relaxation began in space group F-43m with 14 atoms in the primitive cell, and didn't keep that symmetry.", "Another structure of this formula, one from the Materials Project in space group I-4m2 too but with its atoms arranged differently, lies 11 meV per atom below the crystal.", "The magnetic order is undecided, since the lowest states are too close to rank with confidence.", "Against the structure on which the magnetic orders were first compared, the lowest one's relaxation strains the crystal by up to 5.8% and shifts atoms by up to 0.05 Å."]}, "run_times": {"this_property": ["r²SCAN single point with band energies, 8 runs (14 atoms, 7×7×7 k-mesh, spin-polarised): from 29 s (bands at 64 k-points) to 83 s (bands at 320 k-points) on 16 vCPUs (AMD EPYC), summing to 7.9 min.", "BoltzTraP2, band interpolation and Boltzmann transport, 4 runs (14 atoms, 8 bands): from 4 s (171 irreducible k-points) to 10 s (1,000 irreducible k-points) on 4 vCPUs (AMD EPYC), summing to 24 s.", "Together these used 2.1 vCPU-hours."]}}